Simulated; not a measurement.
{"formula": "In5Ga5Sn", "space_group": "P-6m2", "property": "optical response and colour of a metal", "method": {"name": "r²SCAN", "program": "dft", "known_error": "In our tests on 21 metals, its reflectance near 633 nm missed the measured one by 4 percentage points in the median, but by 19 to 28 in copper, TiN and AuAl₂, and in an earlier test by 38 in VN."}, "notes": ["The spectrum is that of independent particles, without local fields or spin–orbit coupling. The free electrons' damping isn't calculated, but taken as 0.1 eV. The transitions between bands are smeared by 0.1 eV, and their lifetimes, which would smooth peaks and dips, are left out.", "A reflectance is a flat surface's at normal incidence, and the colour is that of its mirror reflection in daylight. They and ε are means over polarisations. The film is free-standing and has that mean ε, and the sunlight is AM1.5G. The sphere is far smaller than the wavelength, and a value for a range is a mean over photon energy.", "The lowest plasmon is taken as the first energy at which ε₁ rises through zero with an ε₂ under 2, or under 5 if that zero is sharp. The strongest peak of energy loss can lie far higher. Over 8 eV ε₁ often grazes zero, so the plasmon can be many eV wide, and another zero could have counted. Its energy hasn't been tested against measurement.", "The remaining notes are on the crystal's structure and ground state.", "r²SCAN puts grey tin, the reference for Sn, about 0.1 eV per atom too far below white tin, the metal (against the real difference in Mehl et al., arXiv:2010.07168). So a metal's formation energy can be about 0.1 eV too high for each Sn atom, as our fit to measured intermetallics also finds, with a wide scatter. That changes its energy above the hull only where elemental Sn is a competing phase."], "values": {"unscreened_plasma_energy_of_free_electrons_eV": 6.83, "least_unscreened_plasma_energy_over_polarisations_eV": 6.61, "polarisation_of_plasmon_and_onset": "none, as they are those of the mean ε", "lowest_plasmon_eV": 12.21, "interband_onset_eV": null, "reflectance_percent": {"450 nm": 88, "550 nm": 88, "633 nm": 87, "650 nm": 87}, "permittivity_at_633_nm": {"ε1": -45, "ε2": 25}, "interband_ε2": {"0.5 eV": 215, "0.75 eV": 140, "1 eV": 106, "1.25 eV": 67, "1.5 eV": 46, "2 eV": 23, "3 eV": 6.4, "5 eV": 1.4}, "plasmonic_quality_−ε1/ε2_at_633_nm": 1.8, "colour_CIELAB": {"L*": 95, "a*": 0, "b*": 0, "C*": 1}, "sunlight_absorbed_by_an_opaque_piece_percent": 12, "daylight_through_a_10_nm_film_percent": 11, "width_of_hyperbolic_range_eV": 0.0, "absorption_of_a_small_sphere_in_water_um2_per_um3": {"400 to 700 nm": 3.8, "700 to 1350 nm": 1.1}, "mean_interband_ε2_from_800_to_2500_nm": 105}, "structure": {"cell": {"a": 5.495, "c": 9.784}, "sites": [["In", "1a", 0, 0, 0], ["In", "2h", "1/3", "2/3", 0.3228], ["In", "2i", "2/3", "1/3", 0.1712], ["Ga", "2g", 0, 0, 0.2833], ["Ga", "3k", 0.8266, 0.1734, 0.5], ["Sn", "1c", "1/3", "2/3", 0]], "relaxed_in": "r²SCAN", "starting_structure": "a calculated one from the Alexandria database"}, "ground_state": {"method": "r²SCAN", "program": "dft", "energy_above_hull_meV_per_atom": 103, "magnetic_order": "none"}, "notes_on_the_results": {"notes": ["The free electrons' plasma energy is 6.83 eV (6.9 across c and 6.6 along c). With the transitions between bands, the lowest plasmon lies at 12.21 eV, where the mean ε₁ rises through zero and ε₂, with the free electrons' part, is 0.09.", "The mean ε₂ of the transitions between bands is already over 1 at 0.3 eV, the lowest energy that is looked at, so no onset is given. A clear window, in which it stays under 1 just above the plasmon, is looked for only where the plasmon lies under 5 eV.", "The absorption of a small sphere of it in water has no strong, clear peak between 0.5 and 5 eV, but rises to 56 μm² per μm³ by 5 eV. The sphere's plasmon needs ε₁ near −3.5 and a small ε₂."]}, "run_times": {"this_property": ["r²SCAN single point with independent-particle optics (11 atoms, 320 k-points, 148 bands, k·p interpolation between the k-points): 2.0 min on 4 vCPUs (AMD EPYC)."]}}